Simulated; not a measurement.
{"formula": "CaAlSn", "space_group": "P6_3/mmc", "property": "orbital make-up of the electronic states", "method": {"name": "r²SCAN, with Löwdin's projections of the states", "program": "our DFT code", "known_error": "In our tests on 61 crystals, our DFT code and VASP agreed within 0.05 eV on a centre and 1 point on a share nine times in ten, but another choice of orbitals often changes a share by 10 to 60% of itself, and typically moves a centre by 0.1 eV, or by 0.3 for an early metal's d and 0.7 for a metal's p."}, "notes": ["Our DFT code projects the states on free atoms' orbitals, made orthogonal by Löwdin's method, and our own script averages over energy, so counts and shares are approximate.", "A shell's centre is the mean energy of the middle 80% of its filled states, over all its element's atoms, and its marks are the means around their 10% and 90% points. Its count includes its share of the bonds, so a formally empty shell has one too.", "Energies are from the Fermi level, and states are counted down to −17 eV. A shell may have gaps between its marks, so its centre is a mean and needn't be a level. Weight in a distant band can pull a mark far out, and the centre too.", "Densities of states are of both spins, and are converged to about 5%, except beside narrow peaks and in dips. Those at the Fermi level are averaged over about 0.1 eV, so beside a steep edge they take in its tail.", "The rest of the states lies in shells that aren't named, such as most elements' outer s, or in no orbital, as between the atoms. Most metals' empty p shells aren't projected on, so their neighbours' counts and shares take in part of that weight.", "The empty d shell of Ca is projected on for the shares, and not for the counts.", "The d shell of Ca is wide enough to take in part of the neighbours' states, so its weight at the Fermi level can be too high.", "These states are calculated without spin–orbit coupling, which would split Sn 5p."], "caution": "The crystal's structure or ground state is in some doubt; see the notes after the results.", "structure": {"cell": {"a": 4.53, "c": 17.525}, "sites": [["Ca", "2a", 0, 0, 0], ["Ca", "2b", 0, 0, 0.25], ["Al", "4f", "1/3", "2/3", 0.1622], ["Sn", "4f", "1/3", "2/3", 0.6147]], "relaxed_in": "r²SCAN", "starting_structure": "a calculated one from the Alexandria database"}, "values": {"filled_shells": {"Al 3p": {"electrons_per_atom": 2.4, "centre_eV": -3.57, "lower_mark_eV": -8.3, "upper_mark_eV": -1.5}, "Sn 5s": {"electrons_per_atom": 1.4, "centre_eV": -8.08, "lower_mark_eV": -9.5, "upper_mark_eV": -3.9}, "Sn 5p": {"electrons_per_atom": 3.5, "centre_eV": -2.8, "lower_mark_eV": -5.7, "upper_mark_eV": -1.3}}, "states_at_the_fermi_level_per_eV_per_atom": 0.11, "mean_states_per_eV_per_atom_in_ranges_from_the_fermi_level": {"−1.5 to 0 eV": 0.23, "−0.3 to 0 eV": 0.074, "0 to 0.3 eV": 0.15, "0 to 1.5 eV": 0.53}, "shares_at_the_fermi_level_percent": {"Ca 3d": 40, "Al 3p": 21, "Sn 5p": 17, "Sn 5s": 5, "the rest": 18}, "states_at_the_fermi_level_per_eV_per_atom_of_its_element": {"Ca 3d": 0.13, "Al 3p": 0.069, "Sn 5s": 0.015, "Sn 5p": 0.057}}, "ground_state": {"method": "r²SCAN", "program": "our DFT code", "energy_above_hull_meV_per_atom": 11, "magnetic_order": "none"}, "notes_on_the_results": {"notes": ["Within 1.5 eV of the Fermi level the density of states, per eV and atom and averaged over about 0.1 eV, is highest (0.82) at +0.95 eV. Within 1.5 eV of the Fermi level it is lowest (0.060) at −0.25 eV.", "The remaining notes are on the crystal's structure and ground state.", "Learned potentials relaxed some other structures of this formula and put them higher, and DFT didn't calculate them, so one may still be lower."]}, "run_times": {"this_property": ["Our DFT code, r²SCAN single point with density of states, 2 runs (12 atoms, 243 k-points, 1,156-point k-mesh for the density of states): 16 to 18 s each on 16 vCPUs (AMD EPYC).", "Of these, the runs added for the analysis of the shells (methods run: r²SCAN) used 4.8 vCPU-minutes.", "Of these, the runs added for the analysis of the Fermi level (methods run: r²SCAN) used 4.3 vCPU-minutes.", "A calculation may also rest on runs that weren't added for it."]}}